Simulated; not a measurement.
{"formula": "Sr9In4N", "space_group": "I4/m", "property": "electric field gradients and quadrupole couplings", "method": {"name": "r²SCAN", "program": "dft", "known_error": "These runs use the DFT code's usual PAW data, as the ground state did."}, "notes": ["The gradients are for atoms at rest. Vzz is the tensor's principal value of largest size. A coupling is the size of eQVzz/h, for the isotope's tabulated quadrupole moment Q (Stone, IAEA, INDC(NDS)-0833, 2021). A site's number counts its element's sites in the structure's order.", "Spin–orbit coupling is left out, which can move the gradients at and beside In. In our tests it moved some heavy elements' by next to nothing, and Bi's in Bi₂Se₃ by over half.", "The gradients are those of the magnetic state, whose order, uneven filling of the orbitals or slight distortion can give a site a gradient or an asymmetry that the structure's symmetry forbids. Where it makes a site's atoms differ, the largest is given. An NQR line leaves out the hyperfine field of that order, which would split it."], "caution": "Some of these results are doubtful; see the notes after them.", "values": {"sites": {"Sr1": {"Vzz_1e21_V_per_m2": -8.15, "asymmetry": 0.0, "isotope": "87Sr", "quadrupole_coupling_size_MHz": 60.1, "highest_NQR_line_MHz": 10.0}, "Sr2": {"Vzz_1e21_V_per_m2": 3.47, "asymmetry": 0.49, "isotope": "87Sr", "quadrupole_coupling_size_MHz": 25.6, "highest_NQR_line_MHz": 4.18}, "Sr3": {"Vzz_1e21_V_per_m2": -9.25, "asymmetry": 0.11, "isotope": "87Sr", "quadrupole_coupling_size_MHz": 68.2, "highest_NQR_line_MHz": 11.4}, "In": {"Vzz_1e21_V_per_m2": 9.05, "asymmetry": 0.1, "Vzz_axis": "at right angles to c", "isotope": "115In", "quadrupole_coupling_size_MHz": 169, "highest_NQR_line_MHz": 28.1}, "N": {"Vzz_1e21_V_per_m2": 2.49, "asymmetry": 0.0, "isotope": "14N", "quadrupole_coupling_size_MHz": 1.23, "highest_NQR_line_MHz": 0.924}}}, "structure": {"cell": {"a": 13.411, "c": 5.657}, "sites": [["Sr", "2a", 0, 0, 0], ["Sr", "8h", 0.1079, 0.3655, 0], ["Sr", "8h", 0.3335, 0.5885, 0], ["In", "8h", 0.1161, 0.7578, 0], ["N", "2b", 0, 0, 0.5]], "relaxed_in": "r²SCAN", "starting_structure": "a calculated one, made by putting other elements into a structure from the Materials Project or the Crystallography Open Database and relaxing it with the learned potential PET-OMat"}, "ground_state": {"method": "r²SCAN", "program": "dft", "energy_above_hull_meV_per_atom": 26, "magnetic_order": "antiferromagnetic", "kind_of_order_is_decided_in_this_method": false}, "notes_on_the_results": {"notes": ["Among the atoms of In, Vzz lies along 2 different directions.", "At Sr1, Sr2, Sr3 and N, a coarser mesh of k-points may change the gradient by up to a quarter, or by 0.04 × 10²¹ V/m² where it is small.", "The remaining notes are on the crystal's structure and ground state.", "The magnetic order is undecided, since the lowest states are too close to rank with confidence. Only some starts reach its moments, and DFT often gives such a metal moments that the real one lacks, so this one's may not be real."]}, "run_times": {"this_property": ["r²SCAN single point with electric field gradients (28 atoms, 108 k-points, spin-polarised): 2.0 min on 16 vCPUs (Intel Xeon).", "r²SCAN single point with electric field gradients on a coarser k-mesh as a check (28 atoms, 72 k-points, spin-polarised): 56 s on 16 vCPUs (Intel Xeon).", "Together these used 46 vCPU-minutes."]}}